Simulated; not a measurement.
{"formula": "Sc2Co5SnSi2", "space_group": "P4/mbm", "property": "electric field gradients and quadrupole couplings", "method": {"name": "r²SCAN", "program": "dft", "known_error": "In our tests on 74 crystals, none a known magnet or with a U, 83 quadrupole couplings lay typically 10% from the measured ones, but small ones can be far off, and in four salts with nearly degenerate d orbitals Fe's Mössbauer splittings were mostly 1.6 to 3 times too large."}, "notes": ["The gradients are for atoms at rest. Vzz is the tensor's principal value of largest size. A coupling is the size of eQVzz/h, for the isotope's tabulated quadrupole moment Q (Stone, IAEA, INDC(NDS)-0833, 2021). A site's number counts its element's sites in the structure's order.", "Spin–orbit coupling is left out, which can move the gradients at and beside Sn. In our tests it moved some heavy elements' by next to nothing, and Bi's in Bi₂Se₃ by over half.", "The gradients are those of the magnetic state, whose order, uneven filling of the orbitals or slight distortion can give a site a gradient or an asymmetry that the structure's symmetry forbids. Where it makes a site's atoms differ, the largest is given. An NQR line leaves out the hyperfine field of that order, which would split it.", "The remaining notes are on the crystal's structure and ground state.", "r²SCAN puts the magnetic metals Cr, Fe and Co too low in energy beside many of their compounds, so one that has been made can seem unstable, most of all where that element is among its competing phases.", "r²SCAN can give a metal moments that are too large, or that the real one lacks, and can choose the wrong order."], "caution": "The crystal's structure or ground state is in some doubt; see the notes after the results.", "values": {"sites": {"Sc": {"Vzz_1e21_V_per_m2": 2.37, "asymmetry": 0.68, "Vzz_axis": "at right angles to c", "isotope": "45Sc", "quadrupole_coupling_size_MHz": 12.6, "highest_NQR_line_MHz": 2.57}, "Co1": {"Vzz_1e21_V_per_m2": -3.08, "asymmetry": 0.35, "isotope": "59Co", "quadrupole_coupling_size_MHz": 31.2, "highest_NQR_line_MHz": 6.61}, "Co2": {"Vzz_1e21_V_per_m2": 4.68, "asymmetry": 0.77, "isotope": "59Co", "quadrupole_coupling_size_MHz": 47.5, "highest_NQR_line_MHz": 9.55}, "Sn": {"Vzz_1e21_V_per_m2": 8.8, "asymmetry": 0.0}, "Si": {"Vzz_1e21_V_per_m2": 0.73, "asymmetry": 0.59}}}, "structure": {"cell": {"a": 9.264, "c": 3.205}, "sites": [["Sc", "4g", 0.177, 0.677, 0], ["Co", "2c", 0, 0.5, 0.5], ["Co", "8j", 0.0639, 0.2185, 0.5], ["Sn", "2a", 0, 0, 0], ["Si", "4g", 0.3819, 0.8819, 0]], "relaxed_in": "r²SCAN", "starting_structure": "a calculated one from the Alexandria database"}, "ground_state": {"method": "r²SCAN", "program": "dft", "energy_above_hull_meV_per_atom": 84, "magnetic_order": "ferromagnetic", "kind_of_order_is_decided_in_this_method": false}, "notes_on_the_results": {"notes": ["At Co1, Co2, Sn and Si, a coarser mesh of k-points may change the gradient by up to a quarter, or by 0.04 × 10²¹ V/m² where it is small.", "The remaining notes are on the crystal's structure and ground state.", "The search of magnetic orders also led to another form, with space group P4/mbm and 13.74 Å³ per atom, which is 4 meV per atom lower.", "The magnetic order is undecided, since the lowest states are too close to rank with confidence."]}, "run_times": {"this_property": ["r²SCAN single point with electric field gradients, 2 runs (20 atoms, spin-polarised): 45 s (324 k-points) and 2.4 min (650 k-points) on 16 vCPUs."]}}